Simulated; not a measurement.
{"material": "amorphous Ta₀.₆Hf₀.₄O₂.₃ on 4H-SiC", "family": "amorphous insulators on GaN and silicon carbide", "design": {"channel": "4H-SiC", "host": "Ta", "guest": "Hf", "share": 0.4, "nitrogen": 0}, "what": "one cell of amorphous Ta₀.₆Hf₀.₄O₂.₃", "formula": "Hf12Ta18O69", "method": "Quenched from the melt with the learned potential PET-MAD, which also gave the vibrations, and relaxed with its cell in r²SCAN (our DFT code). The gap with vibrations is from one snapshot, so its difference from the gap at rest is noisy. A gap is at Γ. It passes over one filled level for every 20 anions, and up to as many empty ones that are spread over fewer than ten atoms. The optical permittivity is from r²SCAN in VASP.", "check_against_measurements": {"summary": "Barriers for holes were compared with 18 photoemission values from three groups, mostly of simple oxides on GaN. A change of insulator within one group's values was 0.63 eV off, against 1.03 eV for predicting no change, but among the metal oxides alone it was hardly better than predicting no change. Barriers for electrons failed the same check (1.6 eV off, no better than no change), and oxynitrides, the interface's own dipole and the other properties are unchecked.", "properties": {"barrier for holes": {"bar": "missed, with an error in a change of 0.63 eV, where 0.5 was allowed and predicting no change gives 1.03", "least_change_taken_as_resolved": "0.65 eV"}}, "failed": {"barrier for electrons": "an error in a change of 1.63 eV, against a bar of 0.50 and 1.60 for predicting no change"}}, "known_limit": "Against 12 measured cases on GaN and SiC, ten of this method's conduction edges were within about 0.8 eV, as often high as low. MgO's was about 3 eV too low, and that of an oxide of Al and Ti 1.5 eV too high. So a change in the barrier for electrons between insulators was no better than predicting none.", "caveats": ["By our own rule, a cell is partly crystallised if its cations' strongest Bragg peak is over half a perfect crystal's. Glassy ones have 0.15 to 0.4 of it, and some lie between.", "The hybrid's gaps of these glasses can miss those of real films by about 2 eV either way. Silica's is 9.9 eV against a measured 8.9 (Afanas'ev and Stesmans, 2000), and MgO's barriers on GaN are 2.3 eV for holes and 0.1 for electrons, against a measured 1.2 and 2.8 (Supardan and colleagues, 2019)."], "quench_ps": 13.8, "partly_crystallised": false, "density_g_cm3": 7.784, "optical_permittivity_zz": 4.026, "gap_ev": {"r2scan": 4.01, "hse06": 5.073, "dielectric_dependent_pbe0": 5.827, "dielectric_dependent_pbe0_with_vibrations": 5.684}, "cations": {"Hf": {"anions_around": 6.417, "median_bond_angstrom": 2.116}, "Ta": {"anions_around": 5.667, "median_bond_angstrom": 1.953}}, "largest_force_left_ev_angstrom": 0.05, "structure_from_learned_potential": {"lattice_angstrom": [[11.145, 0.0, 0.0], [0.0, 11.145, 0.0], [0.0, 0.0, 11.145]], "sites_fractional": [["O", 0.6373, 0.4577, 0.9626], ["Ta", 0.8844, 0.4727, 0.105], ["O", 0.8721, 0.1864, 0.3963], ["O", 0.1319, 0.6095, 0.488], ["Ta", 0.112, 0.0228, 0.2294], ["O", 0.7739, 0.3179, 0.6842], ["O", 0.0642, 0.1361, 0.1198], ["Ta", 0.8701, 0.3768, 0.5291], ["O", 0.5073, 0.9356, 0.4206], ["O", 0.9848, 0.1821, 0.8656], ["Hf", 0.9074, 0.8821, 0.8845], ["O", 0.0604, 0.8124, 0.9346], ["O", 0.8532, 0.722, 0.7969], ["O", 0.0584, 0.708, 0.6906], ["O", 0.5071, 0.5417, 0.182], ["Hf", 0.7191, 0.635, 0.6658], ["Hf", 0.7244, 0.9534, 0.1055], ["Ta", 0.727, 0.362, 0.8573], ["O", 0.1102, 0.0971, 0.3843], ["Ta", 0.3133, 0.154, 0.5795], ["O", 0.6758, 0.6532, 0.3703], ["O", 0.3086, 0.9896, 0.5656], ["O", 0.368, 0.1752, 0.4048], ["Hf", 0.546, 0.136, 0.9033], ["O", 0.0588, 0.4183, 0.7694], ["O", 0.7612, 0.7841, 0.5703], ["O", 0.7321, 0.2094, 0.9405], ["O", 0.3598, 0.5306, 0.7371], ["O", 0.8671, 0.5306, 0.5984], ["O", 0.4008, 0.3365, 0.2371], ["O", 0.2056, 0.1744, 0.7189], ["O", 0.7159, 0.3399, 0.4608], ["Hf", 0.9005, 0.1885, 0.0369], ["O", 0.5523, 0.0077, 0.1763], ["O", 0.5652, 0.9041, 0.6722], ["O", 0.3583, 0.5261, 0.4524], ["O", 0.0324, 0.5292, 0.1609], ["O", 0.5808, 0.283, 0.7877], ["O", 0.7953, 0.9536, 0.4357], ["O", 0.2908, 0.7695, 0.6461], ["Ta", 0.147, 0.7626, 0.5604], ["Hf", 0.6015, 0.6856, 0.207], ["Hf", 0.9881, 0.5867, 0.8003], ["O", 0.4826, 0.3639, 0.5184], ["O", 0.4367, 0.0081, 0.8541], ["O", 0.0497, 0.8859, 0.4987], ["Ta", 0.3242, 0.6003, 0.9067], ["O", 0.7801, 0.949, 0.7697], ["Ta", 0.3263, 0.365, 0.3931], ["Ta", 0.0612, 0.2563, 0.7401], ["O", 0.758, 0.5799, 0.1303], ["O", 0.9027, 0.0389, 0.6088], ["O", 0.6682, 0.1212, 0.5872], ["O", 0.6497, 0.3459, 0.1909], ["O", 0.2844, 0.7971, 0.4199], ["O", 0.1437, 0.8618, 0.158], ["O", 0.6111, 0.4796, 0.6519], ["Ta", 0.4509, 0.5297, 0.597], ["Hf", 0.1037, 0.6937, 0.0593], ["O", 0.8813, 0.3203, 0.1833], ["O", 0.2404, 0.3068, 0.5299], ["O", 0.5212, 0.6813, 0.5777], ["Hf", 0.4283, 0.8498, 0.5626], ["O", 0.6341, 0.9828, 0.9542], ["O", 0.1518, 0.5903, 0.9015], ["O", 0.282, 0.6887, 0.0565], ["O", 0.951, 0.4332, 0.3936], ["Hf", 0.5338, 0.8558, 0.8614], ["O", 0.8133, 0.8064, 0.0114], ["O", 0.7983, 0.5189, 0.8107], ["O", 0.878, 0.0135, 0.0069], ["O", 0.3935, 0.4705, 0.9856], ["O", 0.727, 0.8294, 0.2336], ["O", 0.7743, 0.1188, 0.1751], ["Ta", 0.4653, 0.0482, 0.3095], ["O", 0.1805, 0.6609, 0.2541], ["Ta", 0.7343, 0.2389, 0.2923], ["O", 0.9633, 0.9621, 0.28], ["Ta", 0.0697, 0.5527, 0.3425], ["O", 0.8825, 0.3711, 0.9644], ["O", 0.9344, 0.6, 0.9795], ["O", 0.4489, 0.7766, 0.2349], ["O", 0.1842, 0.4179, 0.3238], ["O", 0.3983, 0.7422, 0.8629], ["Ta", 0.7377, 0.9644, 0.6114], ["Ta", 0.4983, 0.3904, 0.1097], ["Ta", 0.2878, 0.7956, 0.2527], ["Hf", 0.804, 0.7698, 0.385], ["O", 0.6284, 0.6985, 0.8047], ["Hf", 0.7373, 0.653, 0.9467], ["O", 0.4592, 0.1792, 0.6465], ["O", 0.5977, 0.7483, 0.0272], ["O", 0.9459, 0.6741, 0.3403], ["O", 0.4806, 0.2352, 0.0268], ["O", 0.9875, 0.2656, 0.5897], ["Ta", 0.6075, 0.279, 0.6102], ["O", 0.5987, 0.1608, 0.3461], ["Ta", 0.9529, 0.0399, 0.4466], ["O", 0.3002, 0.9848, 0.2556]]}, "structure_after_r2scan": {"lattice_angstrom": [[11.311, 0.2, 0.045], [0.2, 11.065, 0.041], [0.045, 0.041, 11.089]], "sites_fractional": [["O", 0.6397, 0.4578, 0.9634], ["Ta", 0.8881, 0.4719, 0.1102], ["O", 0.8688, 0.1911, 0.4033], ["O", 0.1351, 0.608, 0.4888], ["Ta", 0.1136, 0.027, 0.2305], ["O", 0.7767, 0.3149, 0.6808], ["O", 0.0626, 0.1389, 0.1185], ["Ta", 0.8681, 0.3653, 0.5205], ["O", 0.507, 0.9299, 0.4186], ["O", 0.9866, 0.1811, 0.8645], ["Hf", 0.9072, 0.8828, 0.879], ["O", 0.0549, 0.8054, 0.9364], ["O", 0.857, 0.7204, 0.7931], ["O", 0.0643, 0.7053, 0.6936], ["O", 0.5122, 0.5421, 0.1739], ["Hf", 0.721, 0.6296, 0.6619], ["Hf", 0.7178, 0.9563, 0.0953], ["Ta", 0.7328, 0.3622, 0.8597], ["O", 0.1055, 0.1012, 0.3851], ["Ta", 0.3271, 0.1656, 0.5933], ["O", 0.6742, 0.6549, 0.368], ["O", 0.3153, 0.0032, 0.5694], ["O", 0.3739, 0.1776, 0.4111], ["Hf", 0.5278, 0.1358, 0.8815], ["O", 0.0562, 0.4182, 0.7664], ["O", 0.7538, 0.7826, 0.5668], ["O", 0.7403, 0.2123, 0.9424], ["O", 0.3561, 0.5328, 0.7324], ["O", 0.8555, 0.5229, 0.5842], ["O", 0.4041, 0.3357, 0.2346], ["O", 0.213, 0.1781, 0.7261], ["O", 0.7106, 0.3405, 0.4586], ["Hf", 0.8992, 0.1869, 0.0377], ["O", 0.5485, 0.0076, 0.1739], ["O", 0.56, 0.9071, 0.675], ["O", 0.3677, 0.5257, 0.4439], ["O", 0.0345, 0.5272, 0.1646], ["O", 0.5883, 0.2966, 0.7897], ["O", 0.7993, 0.9538, 0.4344], ["O", 0.2887, 0.7795, 0.6497], ["Ta", 0.1508, 0.762, 0.5631], ["Hf", 0.6004, 0.6861, 0.2054], ["Hf", 0.9933, 0.5879, 0.808], ["O", 0.4776, 0.3548, 0.5315], ["O", 0.422, 0.0022, 0.8631], ["O", 0.055, 0.8911, 0.5068], ["Ta", 0.3224, 0.6007, 0.9046], ["O", 0.7737, 0.9459, 0.7686], ["Ta", 0.3292, 0.3657, 0.3922], ["Ta", 0.0635, 0.2552, 0.7402], ["O", 0.7576, 0.5791, 0.1298], ["O", 0.8958, 0.0338, 0.61], ["O", 0.6637, 0.1203, 0.5855], ["O", 0.6451, 0.3372, 0.1893], ["O", 0.2813, 0.7974, 0.4207], ["O", 0.1457, 0.8643, 0.1581], ["O", 0.6103, 0.483, 0.6449], ["Ta", 0.4504, 0.5318, 0.5946], ["Hf", 0.1048, 0.6903, 0.0645], ["O", 0.8735, 0.3185, 0.1875], ["O", 0.246, 0.3134, 0.5355], ["O", 0.5139, 0.6846, 0.5753], ["Hf", 0.4278, 0.855, 0.5668], ["O", 0.6278, 0.9935, 0.9431], ["O", 0.1521, 0.5837, 0.9078], ["O", 0.2798, 0.6893, 0.055], ["O", 0.9573, 0.4299, 0.3923], ["Hf", 0.5306, 0.8539, 0.8657], ["O", 0.8082, 0.8101, 0.0026], ["O", 0.8031, 0.5178, 0.8089], ["O", 0.8758, 0.0125, 0.0032], ["O", 0.3955, 0.4713, 0.9816], ["O", 0.7258, 0.8309, 0.2271], ["O", 0.7745, 0.1124, 0.1773], ["Ta", 0.4631, 0.0471, 0.3094], ["O", 0.1787, 0.661, 0.2553], ["Ta", 0.7293, 0.2323, 0.2938], ["O", 0.9688, 0.9642, 0.283], ["Ta", 0.0703, 0.5519, 0.3457], ["O", 0.889, 0.3728, 0.9687], ["O", 0.9332, 0.6005, 0.9836], ["O", 0.4452, 0.775, 0.2326], ["O", 0.1882, 0.4165, 0.324], ["O", 0.4027, 0.737, 0.8617], ["Ta", 0.736, 0.9608, 0.6099], ["Ta", 0.5009, 0.3887, 0.1052], ["Ta", 0.2854, 0.7946, 0.2527], ["Hf", 0.7986, 0.771, 0.3799], ["O", 0.6336, 0.6997, 0.8035], ["Hf", 0.7414, 0.6545, 0.9441], ["O", 0.4662, 0.1752, 0.6807], ["O", 0.5994, 0.7571, 0.0263], ["O", 0.9442, 0.6752, 0.3426], ["O", 0.4812, 0.2382, 0.0139], ["O", 0.9903, 0.2571, 0.5897], ["Ta", 0.6123, 0.281, 0.6154], ["O", 0.5974, 0.1532, 0.346], ["Ta", 0.9547, 0.0387, 0.4484], ["O", 0.2992, 0.9867, 0.257]]}, "run_times": ["r²SCAN and HSE06 on the channel's crystal in our DFT code (8 atoms): 8 s on 16 vCPUs (Intel Xeon).", "melt, quench and vibrations of the glass with PET-MAD, 6 runs (99 atoms): 2,014 to 2,420 s each on 4 vCPUs (AMD EPYC).", "r²SCAN relaxation of the glass in our DFT code, 6 runs (99 atoms): 110 to 450 s each on 16 vCPUs (AMD EPYC, Intel Xeon).", "levels of the glass in our DFT code, once with HSE06 and twice with dielectric-dependent PBE0, 6 runs (99 atoms): 310 to 580 s each on 16 vCPUs (AMD EPYC, Intel Xeon).", "melt and quench of the insulator on the channel with PET-MAD, 10 runs (279 atoms): 1,137 to 3,322 s each on 16 vCPUs (AMD EPYC, Intel Xeon).", "r²SCAN relaxation of the stack in our DFT code, 10 runs (375 atoms): 276 to 710 s each on 16 vCPUs (AMD EPYC, Intel Xeon)."]}